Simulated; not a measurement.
{"molecule": "SeOCl2", "what": "The cross section and rate for the ionisation of dichlorooxoselenium by electrons, with its polarisability, in the gas", "formula": "Cl2OSe", "about": "Each species is calculated as one molecule in vacuum, in its lowest form found. Molecules are chosen to fill series, and some have never been made.", "series": ["The ions of MOCl2, in the gas", "The ions of Se(O)X2, in the gas", "The ions of SeOₙCl2, in the gas", "The ions of SeOClₙ, in the gas"], "method": {"structure": "The lowest form found of the neutral, a singlet, from starts that the learned potential OrbMol-v2 proposed. It was relaxed in ωB97X-D3(BJ), in PySCF.", "cross_section": "The binary-encounter-Bethe (BEB) model of Kim and Rudd (Phys. Rev. A 50, 3954), a formula with no fitted constant, on the binding and kinetic energies of Hartree–Fock orbitals from PySCF 2.15.1. Those are in def2-TZVP. The level with the largest share (86%) of the orbital that ωB97X-D3(BJ)'s ion lacks is moved to ωB97M-V's vertical ionisation energy, as is any that lies above that, and the others keep Hartree–Fock's energies, which are often too deep. The rates depend strongly on those levels, so they're rougher than the peak. It's the total over all the ions that a collision gives, but leaves out excitation followed by autoionisation. Orbitals of like energies are listed together. Atoms beyond Ne have that basis uncontracted, and SBKJC core potentials, after Huo and Kim (Chem. Phys. Lett. 319, 576). Ionisation from those cores is left out.", "on_G₀W₀'s_levels": "The same sum, on ωB97X-D3(BJ)'s orbitals in that basis, with their binding energies from PySCF's G₀W₀ (density-fitted, by analytic continuation), and with no level moved. Each estimates a band of the photoelectron spectrum, without spin–orbit coupling, though beyond about 20 eV a real band often breaks up into satellites. Levels that DFT puts deeper than 40 eV only keep DFT's energies, and are marked so. A level's make-up is Löwdin's, in the free atoms' orbitals.", "dipole_and_polarisability": "ωB97M-V without its VV10 term, in PySCF, with all electrons in x2c-TZVPPall and diffuse functions. The polarisability is the electronic part alone, from the dipole in small static fields."}, "checks_against_measurements": ["On 13 measured peak cross sections of main-group molecules (etchants, CO2 and halides of Si, Ga, Ge and Sn), BEB on Hartree–Fock's levels is off by a mean of 1.54 Å² (20.6%), and it misses the limits that were set beforehand (20% in values, 50% in their differences, and 85% of those with the right sign). Its mean signed error is -9.8%, and its largest is 3.71 Å². Its differences between related molecules are 38% off, and 10 of the 11 that are clearly not zero have the right sign. On those 13, BEB on G₀W₀'s levels is off by 22.7%, and misses the limits too. On 7 more (alcohols, oxides of nitrogen and C2H2), which are too few to judge, the two are off by 12.5% and 20.6%, or 16.1% and 19.5% with a rough value for SiMe4.", "The rates, and the cross sections away from the peak, aren't checked.", "On 240 measured photoelectron bands up to 20 eV, of 50 small closed-shell molecules with no metal (matched in order), G₀W₀ is off by a mean of 0.24 eV (1.6%) and at most 1.0 eV, which passes the limit of 3% that was set beforehand. On 58 measured first bands of closed shells, many with heavy atoms, G₀W₀ is off by a mean of 0.15 eV (1.3%) and at most 0.5 eV, which passes the limit of 3% that was set beforehand. Radicals' aren't checked.", "On 16 measured polarisabilities (of hydrides, halides, three metallocenes and OsO4), ωB97M-V is off by a mean of 0.31 Å³ (3.6%), which passes the limit of 6% that was set beforehand, as do its trends. It had no case like this one, so this counts as unchecked."], "vertical_ionisation_energy_eV": {"ωB97M-V": 11.01, "PBE0-D3(BJ)": 10.96, "r²SCAN-D4": 10.93, "B2GP-PLYP-D3(BJ)": 11.26, "CCSD(T)": 11.14}, "Hartree–Fock_orbitals_[binding_eV,kinetic_eV,electrons]": [[11.9, 37.3, 2, "moved to the ionisation energy"], [13.0, 33.2, 4], [13.3, 33.9, 2], [13.9, 31.5, 2], [14.2, 26.9, 2], [16.4, 37.7, 2], [17.1, 35.9, 2], [17.3, 27.0, 2], [24.4, 28.6, 2], [30.3, 14.8, 2], [31.6, 19.7, 2], [37.4, 58.3, 2], [560.1, 794.6, 2]], "BEB_cross_section_Å²": {"12 eV": 0.0947, "15 eV": 0.888, "20 eV": 3.15, "30 eV": 6.51, "50 eV": 9.49, "70 eV": 10.2, "100 eV": 10.1, "200 eV": 8.04, "500 eV": 4.73, "1000 eV": 2.86}, "its_peak": {"eV": 78, "Å²": 10.3}, "BEB_rate_coefficient_for_Maxwellian_electrons_m³_per_s": {"kT = 2 eV": {"value": 1.2e-16, "with_the_methods'_highest_and_lowest_ionisation_energies": [1.1e-16, 1.3e-16]}, "kT = 3 eV": {"value": 1.3e-15, "with_the_methods'_highest_and_lowest_ionisation_energies": [1.3e-15, 1.3e-15]}, "kT = 5 eV": {"value": 1.1e-14, "with_the_methods'_highest_and_lowest_ionisation_energies": [1e-14, 1.1e-14]}, "kT = 10 eV": {"value": 6.3e-14, "with_the_methods'_highest_and_lowest_ionisation_energies": [6.3e-14, 6.4e-14]}}, "on_G₀W₀'s_levels": {"G₀W₀_levels_[binding_eV,kinetic_eV,electrons,make-up]": [[11.2, 42.9, 2, "43% O 2p, 37% Cl 3p"], [11.8, 40.0, 2, "63% Cl 3p, 36% O 2p"], [12.1, 29.2, 2, "88% Cl 3p"], [12.3, 33.9, 2, "73% Cl 3p, 24% O 2p"], [12.7, 31.4, 2, "75% Cl 3p, 23% O 2p"], [13.1, 26.1, 2, "88% Cl 3p"], [15.1, 40.1, 2, "42% O 2p, 29% Se 4p"], [15.7, 32.9, 2, "31% Se 4p, 30% Cl 3p"], [16.0, 25.1, 2, "44% Cl 3p, 32% Se 4p"], [21.6, 30.2, 2, "37% Se 4s, 27% Cl 3s"], [25.9, 15.0, 2, "89% Cl 3s"], [26.9, 23.6, 2, "63% Cl 3s"], [31.8, 53.1, 2, "54% O 2s, 27% Se 4s"], [523.8, 793.9, 2, "100% O 1s", "DFT's"]], "BEB_cross_section_Å²": {"12 eV": 0.0814, "15 eV": 1.36, "20 eV": 4.07, "30 eV": 7.84, "50 eV": 11.0, "70 eV": 11.7, "100 eV": 11.4, "200 eV": 8.99, "500 eV": 5.24, "1000 eV": 3.16}, "its_peak": {"eV": 74, "Å²": 11.7}, "BEB_rate_coefficient_for_Maxwellian_electrons_m³_per_s": {"kT = 2 eV": 1.8e-16, "kT = 3 eV": 1.8e-15, "kT = 5 eV": 1.4e-14, "kT = 10 eV": 7.7e-14}, "agreement": "Its first level, at 11.18 eV, is 2% above ωB97M-V's vertical ionisation energy. Its peak is 14% above that on Hartree–Fock's levels, and its rate at kT = 3 eV is 38% above theirs."}, "in_ωB97M-V": {"dipole_moment_D": 2.39, "mean_polarisability_Å³": 9.43}, "atoms_in_ωB97X-D3(BJ)_Å": "Se 0.000 0.000 0.000; O -1.051 -0.508 -1.076; Cl 1.887 0.188 -1.077; Cl -0.368 2.140 0.205", "run_times": ["ωB97X-D3(BJ) relaxations of a neutral species, with its vibrations, and its single points in four functionals and with spin–orbit coupling, and its ions at that structure, its Hartree–Fock orbitals and its dipole in small fields, in PySCF (4 atoms): 249 s on 4 vCPUs (AMD EPYC).", "ωB97X-D3(BJ) single points of a neutral and its cation, with the neutral's Hartree–Fock orbitals and G0W0 levels, in PySCF (4 atoms): 39 s on 4 vCPUs (AMD EPYC)."]}